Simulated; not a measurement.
{"formula": "P2O5", "space_group": "Fdd2", "property": "effective masses", "method": {"name": "r²SCAN without spin–orbit coupling or phonons, as the bare bands' conductivity masses, averaged over each edge's carriers at 300 K", "program": "The DFT code and BoltzTraP2 26.3.1", "known_error": "We have no test on bands as narrow as its holes', whose masses depend strongly on the functional, and whose real carriers often hop as small polarons, while in our tests the electrons' masses of 12 semiconductors were 8% off HSE06's."}, "notes": ["A carrier's mass is the harmonic mean over directions.", "The distance to the next band is the least at one k-point, among the states within 0.1 eV of the edge.", "The remaining notes are on the crystal's structure and ground state.", "A real form can lie above another if it is made at high pressure or temperature. DFT can also misrank two forms, as r²SCAN puts rutile above anatase, and hcp Co above bcc.", "The gap in r²SCAN is typically 20 to 30% too narrow, by our tests."], "structure": {"cell": {"a": 8.137, "b": 16.367, "c": 5.321}, "sites": [["P", "16b", 0.0802, 0.0753, 0], ["O", "8a", 0, 0, 0.1431], ["O", "16b", 0.071, 0.3637, 0.4746], ["O", "16b", 0.0842, 0.3062, 0.0188]], "relaxed_in": "r²SCAN", "starting_structure": "a calculated one from the Materials Project"}, "values": {"electron_mass_mₑ": 0.55, "electron_masses_by_direction_mₑ": {"along b": 0.46, "along a": 0.51, "along c": 0.73}, "electron_density_of_states_mass_mₑ": 0.55, "effective_density_of_conduction_states_at_300_K_per_cm3": 1e+19, "conduction_bottom_at": "Γ", "distance_to_the_next_conduction_band_eV": 1.61, "hole_mass_mₑ": 9.8, "hole_masses_by_direction_mₑ": {"along c": 5.5, "along b": 12, "along a": 26}, "hole_density_of_states_mass_mₑ": 9.3, "effective_density_of_valence_states_at_300_K_per_cm3": 7.1e+20, "valence_top_at": "Γ", "distance_to_the_next_valence_band_eV": 0.0}, "ground_state": {"method": "r²SCAN", "program": "dft", "energy_above_hull_meV_per_atom": 7, "magnetic_order": "none"}, "notes_on_the_results": {"notes": ["The remaining notes are on the crystal's structure and ground state.", "The crystal's relaxation began in space group P1 with 14 atoms in the primitive cell, and ended within 0.03 Å of the higher symmetry of space group Fdd2.", "The crystal lies 7 meV per atom above another structure of this formula, a measured one (COD 2003536) in space group Pnma, whose strongest bonds, judged by their lengths, form layers."]}, "run_times": {"this_property": ["r²SCAN single point with band energies, 5 runs (14 atoms, 48 k-points): from 10 s (bands at 88 k-points) to 30 s (bands at 281 k-points) on 16 vCPUs (Intel Xeon), summing to 1.7 min.", "r²SCAN single point with band energies (14 atoms, 48 k-points, bands at 5 k-points): 16 s on 4 vCPUs (Intel Xeon).", "BoltzTraP2, band interpolation and Boltzmann transport (14 atoms, 8 bands, 555 irreducible k-points): 28 s on 4 vCPUs (AMD EPYC).", "Together these used 31 vCPU-minutes."]}}